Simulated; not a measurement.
{"material": "amorphous SiO₂/largely crystalline HfO₂ with an oxide layer of 50% Ga and 50% Lu", "family": "dipole layers between amorphous silica and largely crystalline hafnia", "design": {"dopant": "Ga", "codopant": "Lu", "share": 50}, "added_cations_1e14_per_cm2": {"Ga": 3.63, "Lu": 3.63}, "method": "Learned potentials made this structure. NEP89 quenched the two films, and PET-MAD relaxed them, and then, with every mass set to 25 u, melted the middle of the stack at 5000 K, held it at 3200 K for 4.5 ps, cooled it to 1400 K in 9 ps and then to 100 K, and relaxed it. r²SCAN at 500 eV (PAW, Γ point, dipole correction) then relaxed it for up to 12 steps, towards 0.12 eV/Å. Atoms tagged 0 stayed where the potentials put them, and those tagged 2 moved as one body. The undoped stacks' and crystalline oxides' values were calculated beforehand in the DFT code, with the same PAW files. A threshold shift is the vacuum step of a blank, which is the same stack with a layer of HfO₂, less this stack's.", "check_against_measurements": "This method missed its check: for six elements, differences between mean shifts were 0.32 V off, where 0.25 was allowed and predicting no change gives 0.44. That supports a large change's direction, and not its size. The other quantities are unchecked. No measured shift was compared for Ga. No measured shift was compared for Lu.", "limits": "There is no silicon channel, gate metal or fixed charge, and the layer was put at the interface by hand. The potentials have no explicit long-range electrostatics. PET-MAD's energies favour large dipoles more than r²SCAN's do, so it probably exaggerates differences between layers. The slab's free faces can set its gap. The melt's height is fixed by an assumed volume for each oxide, which the added thickness mostly repeats.", "note": "This is one small glass. Its step scatters from glass to glass by 0.6 to 1.2 V, depending on the layer, so only the mean of many is a prediction. A state's shares are as the DFT code divides it among the atoms, and another division would give other shares.", "zero_of_the_shifts": "The blank only adds HfO₂ to HfO₂, which should shift nothing, yet its vacuum step lies 0.26 ± 0.05 V from that of the stack with no layer, for an unknown cause. So the zero of these shifts is unsure by about that much, and those from the blank were mostly more negative than the measured ones.", "threshold_shift_of_all_cells_V": {"mean": 0.022, "standard_error": 0.071, "cells": 127, "mean_from_the_stack_with_no_layer": 0.288}, "r2SCAN": {"vacuum_step_hafnia_less_silica_eV": -1.925, "slab_gap_eV": 1.382, "highest_filled_state_shares": {"O": 0.36, "Si": 0.0, "Hf": 0.63, "Lu": 0.01, "Ga": 0.0}, "lowest_empty_state_shares": {"O": 0.41, "Si": 0.0, "Hf": 0.57, "Lu": 0.0, "Ga": 0.01}, "threshold_shift_V": 0.285, "largest_force_left_eV_per_angstrom": 2.031, "dopants": {"Ga": {"effective_coordination_number": 3.64, "oxygen_bond_angstrom": 1.823, "share_of_its_oxygens_on_Si": 0.53, "share_of_its_oxygens_on_Hf": 0.33}, "Lu": {"effective_coordination_number": 5.58, "oxygen_bond_angstrom": 2.225, "share_of_its_oxygens_on_Si": 0.33, "share_of_its_oxygens_on_Hf": 0.62}}, "Si_O_Si_bridges": 41, "oxygens_on_one_Si": 14, "O_O_bonds": 1}, "HSE06_on_that_structure": {"vacuum_step_hafnia_less_silica_eV": -2.014, "slab_gap_eV": 1.954}, "structure_from_the_learned_potentials": {"cell_angstrom": [10.5, 10.5, 29.0], "elements": "O O Si O Si O Si O O O O Si O Si O O Si O O O O O O Si O O O O Si O O O Si Si Si O O Si O O Si O Si O O Si Si O O Si O Si Si O Si Si O O O O O O O O O O O Si O O Si Si O O Hf Hf O O O Hf Hf O O O O Hf Hf O Hf O Hf Hf O O O O O O O Hf Hf O O O O O O O O O Hf Hf O O O Hf Hf O O Hf O Hf O O O O Hf O Hf Hf O Hf Hf O O O O O Hf O Hf O O O O O O O O O O Lu Lu O Ga Lu Ga Ga O Ga O Lu O O", "tags": "00001100111011010101000000110000100001011011001110101111010001100100101011122122111212212221211121221111211112211212122221222111222112221212122111111111111111111111", "positions_angstrom": [[2.664, 7.051, 7.674], [5.564, 3.476, 8.146], [6.219, 0.589, 7.176], [2.446, 10.055, 9.086], [2.772, 2.41, 13.512], [8.152, 9.81, 11.508], [6.163, 3.412, 6.645], [1.375, 8.033, 5.641], [6.165, 1.186, 11.209], [6.809, 6.77, 10.332], [10.109, 7.932, 12.057], [8.824, 4.387, 7.463], [5.223, 7.398, 12.474], [6.662, 9.974, 14.887], [7.292, 1.156, 8.288], [5.118, 9.632, 14.969], [5.41, 6.345, 6.152], [4.179, 7.109, 10.023], [6.736, 7.254, 5.842], [0.102, 9.988, 10.461], [0.376, 8.959, 7.893], [8.032, 5.595, 8.143], [9.531, 3.603, 8.703], [0.558, 3.048, 8.725], [3.46, 4.846, 8.724], [6.916, 9.828, 6.441], [3.941, 1.813, 12.549], [7.677, 0.096, 9.2], [0.179, 8.973, 6.294], [4.008, 6.889, 5.458], [3.392, 2.081, 8.746], [5.607, 4.732, 5.828], [0.683, 3.988, 11.67], [7.649, 8.38, 6.633], [3.836, 6.4, 8.601], [9.908, 4.815, 6.322], [5.872, 1.86, 6.178], [9.726, 9.527, 11.776], [5.21, 6.528, 7.75], [1.319, 7.792, 10.048], [9.221, 4.588, 13.763], [7.77, 8.082, 8.243], [5.499, 7.592, 10.876], [9.412, 6.711, 9.914], [9.162, 8.438, 5.995], [3.307, 0.58, 8.123], [7.965, 6.798, 9.194], [10.067, 10.235, 13.209], [9.695, 3.864, 12.359], [0.934, 4.253, 6.217], [1.794, 3.419, 12.69], [4.21, 3.451, 9.009], [6.884, 10.357, 10.637], [1.99, 1.182, 14.194], [1.061, 9.242, 9.334], [5.239, 2.416, 11.755], [0.987, 2.714, 5.595], [4.697, 3.369, 10.566], [1.383, 4.032, 7.746], [1.86, 5.415, 5.584], [4.829, 0.07, 7.872], [0.941, 3.144, 10.297], [6.085, 3.311, 12.804], [2.594, 0.757, 6.668], [7.766, 3.491, 6.664], [7.432, 9.988, 16.421], [0.278, 0.039, 5.788], [2.464, 6.873, 6.054], [5.77, 9.182, 10.6], [0.528, 1.597, 7.977], [0.183, 6.962, 10.853], [1.073, 1.298, 6.447], [2.535, 6.794, 19.245], [0.052, 10.454, 15.897], [8.856, 5.172, 19.368], [2.547, 8.667, 23.122], [1.076, 8.67, 21.728], [7.539, 1.792, 17.61], [9.047, 8.678, 21.521], [2.548, 1.665, 23.121], [6.15, 0.024, 18.024], [7.594, 10.384, 19.397], [5.328, 8.617, 17.933], [1.401, 10.418, 23.542], [7.668, 3.379, 19.64], [2.548, 5.163, 23.119], [10.464, 3.416, 22.006], [10.194, 3.357, 19.865], [7.801, 5.169, 23.106], [3.846, 6.916, 23.492], [5.21, 6.918, 22.016], [1.062, 3.416, 18.271], [3.844, 10.416, 23.497], [2.425, 3.515, 19.751], [0.465, 7.468, 15.988], [10.115, 1.901, 17.715], [9.047, 1.668, 21.524], [3.417, 3.302, 14.712], [1.079, 5.166, 21.723], [5.208, 10.417, 22.018], [3.659, 5.162, 19.39], [4.96, 5.192, 17.758], [5.863, 3.604, 15.926], [7.515, 5.02, 17.821], [3.793, 8.671, 21.536], [7.8, 7.136, 16.256], [2.175, 9.153, 18.313], [4.985, 3.427, 19.753], [7.116, 1.027, 14.526], [6.323, 8.669, 21.722], [5.212, 3.417, 22.016], [6.291, 3.423, 18.021], [10.37, 5.078, 18.013], [6.325, 1.666, 21.729], [2.925, 6.177, 14.847], [10.466, 6.918, 22.004], [3.812, 8.465, 19.393], [9.098, 6.921, 23.474], [6.655, 10.416, 23.54], [7.8, 8.669, 23.108], [9.051, 5.17, 21.521], [6.371, 6.746, 17.563], [1.4, 3.418, 23.542], [9.096, 10.42, 23.484], [3.797, 1.664, 21.535], [10.24, 0.04, 19.755], [0.748, 10.475, 17.916], [9.863, 8.811, 17.865], [7.802, 1.666, 23.112], [10.462, 10.42, 22.009], [3.845, 3.413, 23.492], [3.681, 1.809, 19.449], [8.816, 1.756, 19.402], [6.325, 5.169, 21.722], [6.656, 3.421, 23.537], [1.403, 6.915, 23.537], [5.418, 6.534, 15.438], [9.096, 3.419, 23.477], [8.795, 8.667, 19.538], [3.797, 5.164, 21.535], [3.979, 4.776, 15.828], [1.079, 1.669, 21.727], [6.657, 6.92, 23.535], [4.669, 10.415, 19.758], [0.873, 5.603, 11.41], [4.983, 1.66, 17.886], [1.963, 8.5, 13.957], [0.03, 5.318, 14.361], [10.096, 6.975, 19.86], [8.604, 3.308, 14.718], [2.565, 4.545, 17.379], [9.231, 8.595, 15.754], [0.829, 7.046, 18.018], [4.968, 6.826, 19.867], [1.122, 10.136, 14.158], [8.89, 1.494, 15.877], [1.203, 6.718, 14.514], [6.686, 2.93, 14.417], [2.102, 1.485, 18.228], [7.034, 6.861, 14.495], [7.506, 8.733, 14.186], [4.096, 7.933, 14.13], [7.63, 7.132, 19.148], [7.956, 5.598, 13.628]]}, "structure_after_r2SCAN": {"cell_angstrom": [10.5, 10.5, 29.0], "elements": "O O Si O Si O Si O O O O Si O Si O O Si O O O O O O Si O O O O Si O O O Si Si Si O O Si O O Si O Si O O Si Si O O Si O Si Si O Si Si O O O O O O O O O O O Si O O Si Si O O Hf Hf O O O Hf Hf O O O O Hf Hf O Hf O Hf Hf O O O O O O O Hf Hf O O O O O O O O O Hf Hf O O O Hf Hf O O Hf O Hf O O O O Hf O Hf Hf O Hf Hf O O O O O Hf O Hf O O O O O O O O O O Lu Lu O Ga Lu Ga Ga O Ga O Lu O O", "tags": "00001100111011010101000000110000100001011011001110101111010001100100101011122122111212212221211121221111211112211212122221222111222112221212122111111111111111111111", "positions_angstrom": [[2.664, 7.051, 7.674], [5.564, 3.476, 8.146], [6.219, 0.589, 7.176], [2.446, 10.055, 9.086], [2.778, 2.531, 13.285], [8.226, 9.914, 11.448], [6.163, 3.412, 6.645], [1.375, 8.033, 5.641], [6.125, 1.148, 11.018], [6.813, 6.704, 10.304], [10.127, 7.94, 12.014], [8.824, 4.387, 7.463], [5.314, 7.45, 12.395], [7.215, 9.687, 14.557], [7.292, 1.156, 8.288], [5.738, 9.498, 15.104], [5.41, 6.345, 6.152], [4.183, 7.123, 10.001], [6.736, 7.254, 5.842], [0.161, 10.004, 10.471], [0.376, 8.959, 7.893], [8.032, 5.595, 8.143], [9.531, 3.603, 8.703], [0.558, 3.048, 8.725], [3.46, 4.846, 8.724], [6.916, 9.828, 6.441], [3.872, 1.764, 12.362], [7.777, 0.118, 9.112], [0.179, 8.973, 6.294], [4.008, 6.889, 5.458], [3.392, 2.081, 8.746], [5.607, 4.732, 5.828], [0.863, 4.007, 11.531], [7.649, 8.38, 6.633], [3.836, 6.4, 8.601], [9.908, 4.815, 6.322], [5.872, 1.86, 6.178], [9.768, 9.548, 11.777], [5.21, 6.528, 7.75], [1.343, 7.792, 10.014], [9.438, 4.163, 13.644], [7.77, 8.082, 8.243], [5.529, 7.591, 10.832], [9.425, 6.742, 9.854], [9.162, 8.438, 5.995], [3.307, 0.58, 8.123], [7.96, 6.794, 9.185], [10.205, 10.123, 13.243], [9.93, 3.616, 12.171], [0.934, 4.253, 6.217], [2.188, 3.861, 12.471], [4.21, 3.451, 9.009], [6.943, 10.352, 10.547], [1.506, 1.606, 13.654], [1.073, 9.246, 9.326], [5.232, 2.353, 11.649], [0.987, 2.714, 5.595], [4.707, 3.408, 10.542], [1.383, 4.032, 7.746], [1.86, 5.415, 5.584], [4.829, 0.07, 7.872], [1.135, 3.127, 10.215], [6.135, 3.162, 12.712], [2.594, 0.757, 6.668], [7.766, 3.491, 6.664], [8.226, 9.781, 15.902], [0.278, 0.039, 5.788], [2.464, 6.873, 6.054], [5.889, 9.144, 10.439], [0.528, 1.597, 7.977], [0.175, 7.004, 10.799], [1.073, 1.298, 6.447], [3.038, 6.543, 18.996], [0.744, 10.116, 15.58], [9.386, 4.844, 18.843], [3.138, 8.318, 22.577], [1.667, 8.321, 21.183], [7.978, 1.475, 17.123], [9.638, 8.33, 20.976], [3.139, 1.316, 22.576], [6.64, -0.317, 17.448], [8.236, 9.96, 18.722], [5.813, 8.304, 17.492], [1.992, 10.07, 22.997], [8.265, 3.022, 19.149], [3.138, 4.814, 22.574], [11.055, 3.068, 21.461], [10.788, 3.001, 19.34], [8.392, 4.82, 22.561], [4.436, 6.567, 22.946], [5.801, 6.569, 21.471], [1.56, 3.099, 17.721], [4.435, 10.068, 22.952], [2.976, 3.126, 19.131], [0.95, 6.929, 15.337], [10.583, 1.605, 17.204], [9.638, 1.319, 20.979], [3.504, 3.072, 14.628], [1.67, 4.817, 21.178], [5.799, 10.069, 21.473], [4.133, 4.868, 18.95], [5.412, 4.833, 17.368], [6.137, 3.242, 15.586], [7.949, 4.678, 17.375], [4.384, 8.323, 20.99], [8.225, 7.04, 16.037], [2.793, 8.453, 17.345], [5.539, 3.082, 19.302], [7.505, 0.701, 14.017], [6.914, 8.32, 21.177], [5.802, 3.068, 21.47], [6.769, 3.049, 17.658], [10.826, 4.742, 17.475], [6.916, 1.317, 21.184], [3.417, 5.86, 14.297], [11.057, 6.569, 21.459], [4.237, 8.307, 18.84], [9.689, 6.572, 22.929], [7.246, 10.067, 22.995], [8.391, 8.32, 22.562], [9.642, 4.821, 20.976], [6.803, 6.423, 17.374], [1.991, 3.069, 22.997], [9.687, 10.072, 22.939], [4.388, 1.316, 20.99], [10.842, -0.352, 19.248], [1.597, 10.043, 17.583], [10.578, 8.368, 17.335], [8.393, 1.318, 22.566], [11.053, 10.072, 21.464], [4.436, 3.064, 22.946], [4.065, 1.264, 18.885], [9.351, 1.355, 18.838], [6.916, 4.82, 21.176], [7.247, 3.072, 22.992], [1.994, 6.566, 22.992], [5.826, 6.237, 15.239], [9.686, 3.07, 22.932], [9.467, 8.321, 18.971], [4.388, 4.815, 20.99], [4.517, 4.532, 15.494], [1.67, 1.32, 21.181], [7.248, 6.571, 22.99], [5.479, 10.094, 19.286], [0.837, 5.642, 11.366], [5.415, 1.287, 17.39], [2.808, 9.128, 13.65], [0.343, 4.44, 14.402], [10.732, 6.598, 19.35], [8.746, 2.927, 14.45], [2.949, 4.565, 16.952], [9.851, 8.295, 15.254], [1.501, 6.626, 17.49], [5.561, 6.512, 19.306], [1.526, 10.284, 13.913], [9.486, 1.064, 15.396], [1.619, 5.581, 14.325], [6.916, 2.449, 14.145], [2.606, 1.308, 17.395], [7.414, 6.627, 14.376], [7.834, 8.391, 13.788], [4.368, 7.955, 14.169], [8.252, 6.758, 18.77], [8.456, 5.435, 13.517]]}, "run_times": ["melt and quench of 2 cells with the learned potential PET-MAD, 64 runs (164 atoms): 2,019 to 6,539 s each on 4 vCPUs (AMD EPYC, Intel Xeon).", "r²SCAN relaxation, 128 runs (164 atoms): 152 to 1,283 s each on 16 vCPUs (AMD EPYC, Intel Xeon).", "HSE06 single point, 3 runs (164 atoms): 629 to 732 s each on 16 vCPUs (AMD EPYC)."]}